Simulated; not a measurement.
{"formula": "In3UBr7", "space_group": "P1", "property": "Bader charges", "method": {"name": "r²SCAN+U (U = 1 eV on uranium), with Bader's analysis of the density", "program": "our DFT code", "known_error": "In our tests on over 100 crystals, our DFT code's and VASP's mean charges of an element differed by 0.01 e in the median, and by about 0.3 e at most, in perchlorates, where our DFT code's match a calculation with all the electrons."}, "notes": ["A Bader charge is not an oxidation state: in a salt it's usually smaller, and in an alloy it also counts how the atoms share the space.", "Our own script averages the atoms' charges, and gives any maximum of the density on a bond between two like atoms of a non-metal or metalloid to those atoms.", "The values leave out spin–orbit coupling.", "The remaining notes are on the crystal's structure and ground state.", "The ground state's moments on uranium are the spins alone, without the orbital moments that spin–orbit coupling brings. The real moments on uranium, and their order, may be quite different, or they may vanish.", "An order of f orbitals can distort a crystal far more here than it really does.", "In our tests on UO₂, CeO₂ and CeF₃, the gap in r²SCAN+U was about 1 to 3 eV too narrow (against the measured gaps in Chen and Kaltsoyannis, J. Phys. Chem. C 126, 11426, 2022; Lukens et al., Chemical Science, 2023; and Itoh et al., Journal of Luminescence, 2009).", "r²SCAN+U can choose the wrong magnetic order, or give one to a crystal that really has none."], "caution": "The crystal's structure or ground state is in some doubt; see the notes after the results.", "values": {"mean_charges_e": {"In": 0.75, "U": 2.26, "Br": -0.64}, "mean_basin_volumes_Å3": {"In": 32.6, "U": 20.6, "Br": 38.2}}, "structure": {"cell": {"a": 7.191, "b": 7.617, "c": 8.222, "alpha": 108.19, "beta": 106.52, "gamma": 99.62}, "sites": [["In", "1a", 0, 0, 0], ["In", "1a", 0.2208, 0.9073, 0.593], ["In", "1a", 0.5515, 0.6579, 0.019], ["U", "1a", 0.6814, 0.3639, 0.4571], ["Br", "1a", 0.058, 0.5841, 0.7637], ["Br", "1a", 0.3598, 0.9679, 0.2775], ["Br", "1a", 0.3648, 0.3494, 0.1254], ["Br", "1a", 0.5713, 0.6984, 0.5958], ["Br", "1a", 0.6074, 0.2827, 0.7481], ["Br", "1a", 0.9, 0.0957, 0.3849], ["Br", "1a", 0.9018, 0.5387, 0.2804]], "relaxed_in": "r²SCAN+U (U = 1 eV on uranium)", "starting_structure": "a calculated one from the Alexandria database"}, "ground_state": {"method": "r²SCAN+U", "program": "our DFT code", "energy_above_hull_meV_per_atom": 70, "magnetic_order": "ferromagnetic", "kind_of_order_is_decided_in_this_method": false}, "repeats": [{"of": "Bader's analysis", "report": ["The program critic2 divided VASP's r²SCAN+U density of our DFT code's structure among the atoms by Bader's method.", "VASP can't search for the lowest filling of the f orbitals, so it was started from the one that our DFT code found, and kept that.", "Bader charges, in e, as each element's mean: In +0.75, U +2.25 and Br −0.64."]}], "notes_on_the_results": {"notes": ["The remaining notes are on the crystal's structure and ground state.", "The crystal's relaxation moved far from the starting structure.", "The crystal's relaxation began in space group Cm with 11 atoms in the primitive cell, and didn't keep that symmetry.", "The magnetic order is undecided, since the lowest states are too close to rank with confidence. The spins lie 7.2 Å or more apart and hardly couple, so they would be paramagnetic at all but the lowest temperatures.", "The gap depends on the order: in r²SCAN+U and on the same k-points, another state, with opposed spins and no net moment, has a gap that is 0.10 eV wider."]}, "run_times": {"this_property": ["Our DFT code, r²SCAN+U single point with Bader charges (11 atoms, 120 k-points, spin-polarised): 99 s on 16 vCPUs (Intel Xeon)."]}}